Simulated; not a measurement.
{"formula": "Au2ZrGe", "space_group": "P4/mmm", "property": "Mössbauer parameters", "of": {"nucleus": "197Au"}, "method": {"name": "r²SCAN", "program": "dft", "known_error": "Those of linear gold(I) were 11 to 38% too small, and those of square-planar gold(III) up to 1.9 mm/s off, most of all where the measured one is near zero."}, "notes": ["Spin–orbit coupling is left out, which can move the gradients at and beside Au. In our tests it moved some heavy elements' by next to nothing, and Bi's in Bi₂Se₃ by over half."], "structure": {"cell": {"a": 3.934, "c": 4.744}, "sites": [["Au", "2e", 0, 0.5, 0.5], ["Zr", "1a", 0, 0, 0], ["Ge", "1c", 0.5, 0.5, 0]], "relaxed_in": "r²SCAN", "starting_structure": "a calculated one from the Alexandria database"}, "values": {"sites": {"Au": {"isomer_shift_mm_per_s": null, "quadrupole_splitting_mm_per_s": -1.06, "Vzz_1e21_V_per_m2": -9.94, "asymmetry": 0.16, "Vzz_axis": "at right angles to c"}}}, "ground_state": {"method": "r²SCAN", "program": "dft", "energy_above_hull_meV_per_atom": 100, "magnetic_order": "none"}, "notes_on_the_results": {"notes": ["The parameters are for atoms at rest. Velocities are for the γ ray of 77.3 keV. The splitting has the sign of eQVzz, for the ground level's tabulated quadrupole moment Q of +547 mb (Stone, IAEA, INDC(NDS)-0833, 2021).", "At Au the isomer shift comes out as +2.15 mm/s.", "By Löwdin's projections in the DFT code, Au's d orbitals hold 9.65 electrons, and dxy + dx²−y² − (dxz + dyz)/2 − dz² is +0.02, with z along the axis of Vzz. These counts move charge from anions to cations, so they compare only between sites with like neighbours, and to about 0.03 electron. A positive imbalance makes Vzz more positive, but uneven p orbitals, which aren't counted, often outweigh it.", "The isomer shift is against a source in Pt, from the density at the nucleus by a straight line that is fitted to the measured shifts of 12 sites. It misses those by nearly a fifth of their range, so the shift isn't given as a value."]}, "run_times": {"this_property": ["r²SCAN single point with electric field gradients (4 atoms, 13,328 k-points): 4.7 min on 4 vCPUs (Intel Xeon).", "r²SCAN single point with electric field gradients on a coarser k-mesh as a check (4 atoms, 5,324 k-points): 53 s on 4 vCPUs (Intel Xeon).", "r²SCAN single point (4 atoms, 2,800 k-points): 27 s on 4 vCPUs (Intel Xeon).", "Together these used 24 vCPU-minutes."]}}